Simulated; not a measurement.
{"formula": "Sb3O4F", "space_group": "P2/c", "property": "phonon spectrum", "method": {"name": "harmonic phonons by finite displacements in r²SCAN", "program": "Our DFT code for the forces and phonopy 4.13 for the dynamical matrices, with our own scripts for the force constants, their interpolation and the sums", "known_error": "In our tests of r²SCAN, 11 of 136 crystals with a measured structure had an imaginary mode, and in 7 crystals whose lowest mode was at 20i to 73i cm⁻¹, VASP's lay within 9 cm⁻¹ of it. Those tests had phonopy's usual interpolation, and not this one, which hasn't been tested against measurement. It's least sure for the softest sound waves, which it can make too stiff or too soft, above all in layers, chains or molecules."}, "notes": ["The force constants are from frozen waves at 8 distinct wavevectors, on a superlattice that is at least 10 Å across.", "The LO–TO splitting is from Born charges and ε∞ found by perturbation theory in our DFT code with r²SCAN.", "The optical frequencies at Γ are without the shift of the longitudinal modes.", "The zone's boundary is listed only where a wave doubles the cell.", "A negative frequency is an imaginary one.", "Wavevectors q are in the reciprocal axes of the conventional cell.", "The values leave out spin–orbit coupling.", "The remaining notes are on the crystal's structure and ground state.", "The gap in r²SCAN is typically 20 to 30% too narrow, by our tests."], "caution": "Some of these results are doubtful; see the notes after them.", "structure": {"cell": {"a": 9.475, "b": 5.047, "c": 5.517, "beta": 89.67}, "sites": [["Sb", "2e", 0, 0.1892, 0.25], ["Sb", "4g", 0.3145, 0.2779, 0.6532], ["O", "4g", 0.1177, 0.095, 0.5862], ["O", "4g", 0.2397, 0.4344, 0.9533], ["F", "2f", 0.5, 0.4359, 0.25]], "relaxed_in": "r²SCAN", "starting_structure": "a calculated one from the Materials Project"}, "values": {"has_imaginary_modes": true, "most_imaginary_frequency_cm-1": -40, "most_imaginary_at": "Γ", "highest_frequency_cm-1": 796, "optical_frequencies_at_gamma_cm-1": [-40, -19, 57, 60, 70, 103, 113, 114, 125, 134, 137, 139, 145, 154, 158, 179, 193, 199, 202, 205, 209, 227, 240, 257, 261, 277, 284, 285, 317, 327, 394, 422, 422, 447, 449, 451, 469, 539, 554, 586, 640, 640, 662, 757, 762], "highest_longitudinal_frequency_at_gamma_cm-1": 792, "frequencies_at_zone_boundary_cm-1": {"q = (1/2, 1/2, 1/2)": [-37, -37, 52, 52, 65, 65, 94, 94, 98, 98, 115, 115, 135, 135, 158, 158, 176, 176, 191, 191, 206, 206, 221, 221, 238, 238, 261, 261, 273, 273, 300, 300, 356, 356, 426, 426, 448, 448, 465, 465, 535, 535, 619, 619, 726, 726, 736, 736], "q = (1/2, 0, 1/2)": [-34, -34, 54, 54, 61, 61, 100, 100, 108, 108, 114, 114, 136, 136, 160, 160, 172, 172, 183, 183, 199, 199, 218, 218, 242, 242, 257, 257, 270, 270, 311, 311, 360, 360, 430, 430, 444, 444, 463, 463, 542, 542, 619, 619, 732, 732, 754, 754], "q = (0, 1/2, 0)": [-33, -31, 50, 53, 67, 72, 84, 88, 93, 107, 110, 122, 136, 137, 139, 155, 165, 167, 173, 184, 201, 203, 206, 217, 220, 244, 249, 268, 270, 283, 298, 322, 327, 401, 417, 427, 445, 449, 460, 476, 490, 574, 626, 631, 643, 656, 773, 796], "q = (1/2, 0, 0)": [19, 23, 42, 51, 61, 70, 72, 93, 96, 108, 113, 121, 124, 142, 152, 154, 167, 167, 179, 192, 197, 209, 218, 223, 249, 251, 268, 270, 275, 292, 309, 321, 326, 393, 418, 422, 445, 450, 460, 468, 557, 585, 635, 640, 640, 662, 756, 763], "q = (1/2, 1/2, 0)": [40, 40, 54, 59, 64, 69, 79, 100, 103, 113, 116, 118, 124, 135, 153, 162, 166, 173, 178, 179, 188, 196, 211, 213, 226, 235, 251, 265, 272, 276, 299, 321, 322, 402, 418, 423, 445, 449, 457, 464, 499, 588, 621, 630, 643, 653, 775, 793], "q = (0, 0, 1/2)": [44, 44, 61, 61, 69, 69, 88, 88, 102, 102, 128, 128, 131, 131, 159, 159, 168, 168, 174, 174, 209, 209, 219, 219, 226, 226, 255, 255, 278, 278, 311, 311, 366, 366, 430, 430, 443, 443, 460, 460, 538, 538, 620, 620, 731, 731, 756, 756], "q = (0, 1/2, 1/2)": [48, 48, 60, 60, 76, 76, 84, 84, 101, 101, 117, 117, 137, 137, 152, 152, 167, 167, 191, 191, 210, 210, 221, 221, 231, 231, 258, 258, 274, 274, 302, 302, 360, 360, 425, 425, 452, 452, 463, 463, 530, 530, 620, 620, 723, 723, 739, 739]}, "dispersion_cm-1": {"(ζ, 0, 0)": {"ζ = 0": [-19, 0, 0, 0, 57, 60, 60, 103, 113, 114, 125, 134, 137, 139, 145, 154, 158, 172, 179, 199, 202, 205, 209, 213, 240, 257, 261, 277, 284, 285, 309, 322, 327, 394, 422, 422, 447, 449, 459, 469, 554, 586, 635, 640, 640, 662, 757, 762], "ζ = 1/4*": [8, 15, 36, 38, 50, 57, 68, 104, 111, 114, 114, 122, 129, 140, 149, 157, 161, 175, 181, 184, 204, 207, 216, 216, 243, 255, 263, 274, 280, 289, 309, 322, 327, 393, 420, 422, 446, 449, 460, 469, 555, 586, 635, 640, 640, 662, 757, 762], "ζ = 1/2": [19, 23, 42, 51, 61, 70, 72, 93, 96, 108, 113, 121, 124, 142, 152, 154, 167, 167, 179, 192, 197, 209, 218, 223, 249, 251, 268, 270, 275, 292, 309, 321, 326, 393, 418, 422, 445, 450, 460, 468, 557, 585, 635, 640, 640, 662, 756, 763]}, "(0, ζ, 0)": {"ζ = 0": [-40, -19, 0, 0, 0, 57, 60, 70, 103, 113, 114, 125, 137, 138, 139, 145, 154, 158, 179, 193, 202, 205, 206, 209, 227, 240, 257, 261, 277, 284, 311, 317, 349, 394, 422, 443, 447, 451, 451, 469, 539, 554, 637, 640, 640, 662, 757, 792], "ζ = 1/12*": [-40, -20, 10, 15, 22, 59, 60, 72, 101, 112, 116, 125, 136, 139, 140, 146, 155, 158, 179, 193, 201, 205, 205, 211, 226, 240, 257, 261, 277, 284, 311, 316, 348, 394, 421, 442, 446, 450, 452, 470, 531, 560, 632, 640, 644, 661, 758, 793], "ζ = 1/4*": [-37, -17, 30, 44, 46, 65, 71, 79, 99, 101, 121, 130, 131, 140, 141, 152, 160, 162, 177, 190, 198, 203, 206, 217, 222, 242, 253, 262, 275, 284, 307, 314, 341, 398, 419, 435, 444, 451, 452, 475, 506, 572, 624, 641, 647, 654, 766, 794], "ζ = 1/2": [-33, -31, 50, 53, 67, 72, 84, 88, 93, 107, 110, 122, 136, 137, 139, 155, 165, 167, 173, 184, 201, 203, 206, 217, 220, 244, 249, 268, 270, 283, 298, 322, 327, 401, 417, 427, 445, 449, 460, 476, 490, 574, 626, 631, 643, 656, 773, 796]}, "(0, 0, ζ)": {"ζ = 0": [-19, 0, 0, 0, 57, 60, 63, 74, 103, 114, 121, 125, 134, 137, 139, 145, 154, 158, 179, 193, 199, 202, 209, 218, 235, 240, 257, 261, 277, 284, 285, 327, 394, 398, 422, 422, 447, 449, 452, 469, 544, 554, 586, 640, 662, 743, 757, 762], "ζ = 1/4*": [23, 26, 45, 52, 60, 63, 84, 86, 91, 112, 119, 130, 131, 136, 141, 150, 156, 180, 183, 186, 191, 205, 210, 215, 233, 249, 250, 265, 269, 285, 291, 321, 375, 380, 426, 430, 445, 448, 453, 470, 529, 549, 597, 647, 684, 747, 752, 762], "ζ = 1/2": [44, 44, 61, 61, 69, 69, 88, 88, 102, 102, 128, 128, 131, 131, 159, 159, 168, 168, 174, 174, 209, 209, 219, 219, 226, 226, 255, 255, 278, 278, 311, 311, 366, 366, 430, 430, 443, 443, 460, 460, 538, 538, 620, 620, 731, 731, 756, 756]}}, "density_of_states": {"bin_width_cm-1": 40, "percent_of_modes": [3, 9, 10, 10, 10, 9, 9, 5, 2, 2, 4, 8, 1, 2, 1, 3, 2, 2, 3, 2], "percent_imaginary": 1.2}, "mean_frequency_cm-1": null, "zero_point_energy_meV_per_atom": null, "vibrational_entropy_J_per_K_mol_atoms": null, "isochoric_heat_capacity_J_per_K_mol_atoms": null}, "ground_state": {"method": "r²SCAN", "program": "our DFT code", "energy_above_hull_meV_per_atom": 15, "magnetic_order": "none"}, "notes_on_the_results": {"notes": ["For the interpolation, each force constant, apart from the dipoles' part, which is summed by Ewald's method, is shared among its pair's periodic images, with weights that fall as the seventh power of their distance, and the shares are then adjusted to meet Born and Huang's conditions of rotational invariance and zero stress. That leaves the modes at the superlattice's own wavevectors as they were calculated.", "There are imaginary modes at 4 of the 8 wavevectors that were calculated. The lowest calculated mode is 40i cm⁻¹ at Γ. It has 42% of its kinetic energy on F, 40% on Sb and 18% on O. F moves furthest. So the crystal would distort at 0 K, unless zero-point motion prevents it. Heat can make such a structure stable, which harmonic phonons can't show.", "The sums over the modes don't count as values, since they need every mode to be real. With every imaginary mode, which is 1.2% of all, taken as a real one of the same size, the sums over the zone give a mean frequency of 288 cm⁻¹, a zero-point energy of 53.6 meV per atom, and at 298 K an entropy of 26.8 and a heat capacity of 20.5 J/(K·mol of atoms). The lowest gap in the spectrum runs from 406 to 417 cm⁻¹.", "The dispersion's lines are in the reciprocal axes of the conventional cell, and run from Γ up to the wave that doubles the primitive cell. A point with * is interpolated, which is least sure for the lowest branches, and can make a real mode imaginary, or an imaginary one real. At ζ = 0 the longitudinal modes have their shift for that direction.", "The remaining notes are on the crystal's structure and ground state.", "Learned potentials relaxed some other structures of this formula and put them higher, and DFT didn't calculate them, so one may still be lower."]}, "run_times": {"this_property": ["Our DFT code, r²SCAN single point, 27 runs (16 atoms, 64 k-points): 18 to 32 s each on 4 vCPUs (AMD EPYC), summing to 11 min.", "Our DFT code, r²SCAN single point, 85 runs (32 atoms, 32 k-points): 13 to 27 s each on 16 vCPUs, summing to 27 min.", "Our DFT code, r²SCAN DFPT permittivity and Born charges with their ground state (16 atoms, 36 k-points, further k-points of its own for the field's response): 54 s on 4 vCPUs (Intel Xeon 6975P-C).", "phonopy, phonon spectrum and thermal properties from given force constants (16 atoms): 5 s on 4 vCPUs (AMD EPYC).", "phonopy, phonon spectrum and thermal properties from given force constants (16 atoms): 24 s on 1 vCPU (Intel Xeon).", "phonopy, phonon density of states from given force constants (16 atoms): 6 s on 1 vCPU (Intel Xeon).", "phonopy, phonon dispersion from given force constants (16 atoms): 1 s on 1 vCPU (Intel Xeon).", "Together these used 8.0 vCPU-hours."]}}